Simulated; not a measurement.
{"formula": "Ca2NiTiO6", "space_group": "R-3", "property": "lattice thermal conductivity", "of": {"temperature_K": 600}, "method": {"name": "the phonons' Boltzmann equation with three-phonon, four-phonon and isotope scattering, and wave-like tunnelling between branches, on forces from r²SCAN+U", "program": "The DFT code, phono3py 4.13 and FourPhonon 1.3, with our own scripts for the force constants", "known_error": "In our tests near 300 K, some in PBEsol, crystals that were too anharmonic for this method or had imaginary modes came out at 0.3 to 4 times the measured value."}, "notes": ["The crystal is taken as perfectly ordered, and any mixing of its elements on one kind of site, as in a solid solution, would usually lower the conductivity, and greatly if their masses differ widely.", "Wavevectors q are in the reciprocal axes of the conventional cell.", "The remaining notes are on the crystal's structure and ground state.", "In a compound of low-spin Fe, Co or Ni without moments, the gap in r²SCAN+U can be too wide as well as too narrow."], "caution": "Some of these results are doubtful; see the notes after them.", "values": {"conductivity_W_per_m_K": null}, "structure": {"cell": {"a": 5.331, "c": 12.808}, "sites": [["Ca", "6c", 0, 0, 0.2479], ["Ni", "3a", 0, 0, 0], ["Ti", "3b", 0, 0, 0.5], ["O", "18f", 0.008, 0.442, 0.7489]], "relaxed_in": "r²SCAN+U (U = 2.4 eV on Ni and 1.4 eV on Ti)", "starting_structure": "a calculated one from the Alexandria database"}, "ground_state": {"method": "r²SCAN+U", "program": "dft", "energy_above_hull_meV_per_atom": 52, "magnetic_order": "none"}, "notes_on_the_results": {"notes": ["The conductivity isn't settled, since at 600 K the calculated widths of its phonons are on average 10.8% of their frequencies, and we trust this perturbation theory only up to 8%. Without four-phonon scattering, whose calculated rates are unsure once they are so high, the mean width would be 6.6%. The fitted force constants give no imaginary phonon.", "The solution itself came to 2.04 W/(m K), as a mean over directions. That and the figures below may be far off, and count as no values. In our tests, crystals that were too anharmonic mostly came out at 0.4 to 0.9 times their measured conductivities, but CuI at 4 times. The force constants were fitted to the forces in 142 randomly displaced supercells, with Born charges found by perturbation theory with r²SCAN+U.", "By direction, the solution came to 2.14 W/(m K) in the plane of a and b, and 1.84 along c.", "The heat capacity is 3.66 MJ/(m³ K). In displacements as large as classical thermal motion's, the cubic forces are 20% of the harmonic ones. The strongest bonds set that figure, which says little of a loosely held atom. Over all the modes, most of which carry little heat, the phonons' widths are on average 10.8% of their frequencies, and would be 6.6% without four-phonon scattering. Four-phonon collisions make 32% of the scattering of those that carry the heat.", "Half of the heat is carried by phonons below 210 cm⁻¹, and nine tenths below 411, in a spectrum that reaches 796 and whose widest gap runs from 499 to 548. Half is carried by free paths of over 0.70 nm, in modes that hold 7.6% of the heat capacity. Half is carried by phonons that are faster than 2.7 km/s, and half by those that live longer than 0.28 ps. These medians follow whichever modes still carry the heat, so more scattering can raise them.", "By frequency, in steps of 50 cm⁻¹ from zero, the shares of the heat are 6, 16, 17, 9, 11, 12, 9, 9, 5 and 3%, with 4% above 500. By branch, counted from the lowest at each wavevector, the first 6 carry 8, 16, 5, 3, 10 and 2%, and the other 24 together 56%.", "These are the 8 modes with the largest shares of the heat on this mesh of 1,215 wavevectors, each with its number of equivalent wavevectors, its frequency, speed and lifetime, and their joint share: branch 2 at q = (1/9, 0, 0), ×6, 38 cm⁻¹, 4.8 km/s, 2.0 ps, 1.9%; branch 2 at q = (0, 1/9, 1/5), ×6, 45 cm⁻¹, 4.7 km/s, 1.5 ps, 1.1%; branch 2 at q = (1/9, 1/9, 0), ×6, 63 cm⁻¹, 4.5 km/s, 1.9 ps, 1.1%; branch 5 at q = (0, 0, 2/5), ×2, 86 cm⁻¹, 8.0 km/s, 1.8 ps, 0.9%; branch 5 at q = (1/9, 1/9, 0), ×6, 120 cm⁻¹, 6.9 km/s, 0.62 ps, 0.8%; branch 5 at q = (2/9, −1/9, 1/5), ×6, 125 cm⁻¹, 6.8 km/s, 0.64 ps, 0.7%; branch 5 at q = (0, 1/9, 1/5), ×6, 92 cm⁻¹, 6.9 km/s, 0.47 ps, 0.7%; branch 2 at q = (1/9, 0, 1/5), ×6, 43 cm⁻¹, 4.6 km/s, 0.99 ps, 0.7%. The modes nearest Γ also stand for the longer waves that the mesh misses, so their shares, and those of the lowest frequencies, depend on the mesh. The four-phonon rates are sampled at random, so the lifetime and share of a mode that is scattered mostly that way can be far off.", "It would be 32% higher without four-phonon scattering, the same with one isotope of each element, and the same by relaxation times, which treat every collision as resisting the flow. Tunnelling between modes gives 52% of it, or 1.1 W/(m K), which is left out of the shares of the heat above. In grains of 100 nm, whose walls scatter every phonon, it is 2.02 W/(m K), or 99% as much. That includes 1.1 W/(m K) of tunnelling, which was calculated again with the walls' scattering added to the modes' widths. Of the heat in those grains, tunnelling aside, half is carried below 213 cm⁻¹ and nine tenths below 412, and the lowest three branches carry 28%. With tunnelling, the conductivity within such a grain is 2.12 W/(m K) along a, 2.12 along b and 1.82 along c. Tunnelling isn't calculated again for the mean values without four-phonon scattering and with one isotope of each element, but is held at 1.1 W/(m K).", "By the fitted force constants, the lowest optical mode at Γ is 57 cm⁻¹, with 91% of its kinetic energy on O; and the lowest mode of the waves that double the cell, at q = (0, 1/2, 1), is 79 cm⁻¹, with 65% of its kinetic energy on O and 35% on Ca. A mode can be low because its atoms are heavy, so these shares needn't show which atom is held most loosely.", "At 600 K its phonons are strongly damped. Heat then also shifts their frequencies, which is left out, and can change the value by a third or more.", "A separate calculation of its harmonic spectrum, by frozen waves, found no imaginary mode at its own wavevectors."]}, "run_times": {"this_property": ["Drawing of randomly displaced supercells: 2 s on 4 vCPUs (AMD EPYC).", "r²SCAN+U single point, 80 runs: from 9 s (50 atoms, 12 k-points) to 30 s (50 atoms, 16 k-points) on 16 vCPUs, summing to 19 min.", "r²SCAN+U single point, 66 runs: from 17 s (30 atoms, 18 k-points) to 64 s (40 atoms, 16 k-points) on 4 vCPUs (Intel Xeon), summing to 35 min.", "r²SCAN+U DFPT permittivity and Born charges with their ground state (10 atoms, 6×6×6 k-mesh, further k-points of its own for the field's response): 32 s on 16 vCPUs (Intel Xeon).", "phono3py and FourPhonon, phonon Boltzmann transport with three-phonon scattering and randomly sampled four-phonon processes, after a fit of force constants to given forces (10 atoms, 1,215 three-phonon q-points): 4.8 min on 16 vCPUs (AMD EPYC).", "Together these used 8.9 vCPU-hours."]}}